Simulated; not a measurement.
{"formula": "SrMgNi", "space_group": "Immm", "property": "Bader charges", "method": {"name": "r²SCAN, with Bader's analysis of the density", "program": "our DFT code", "known_error": "In our tests on over 100 crystals, our DFT code's and VASP's mean charges of an element differed by 0.01 e in the median, and by about 0.3 e at most, in perchlorates, where our DFT code's match a calculation with all the electrons."}, "notes": ["A Bader charge is not an oxidation state: in a salt it's usually smaller, and in an alloy it also counts how the atoms share the space.", "Our own script averages the atoms' charges, and gives any maximum of the density on a bond between two like atoms of a non-metal or metalloid to those atoms.", "Electrons between the atoms, as in an electride, count as an atom's unless the density has a maximum there."], "values": {"mean_charges_e": {"Sr": 1.19, "Mg": 0.77, "Ni": -1.96}, "mean_basin_volumes_Å3": {"Sr": 22.8, "Mg": 17.8, "Ni": 34.7}}, "structure": {"cell": {"a": 4.096, "b": 6.347, "c": 11.585}, "sites": [["Sr", "4i", 0, 0, 0.2957], ["Mg", "4g", 0, 0.2215, 0], ["Ni", "4j", 0.5, 0, 0.0964]], "relaxed_in": "r²SCAN", "starting_structure": "a calculated one from the Alexandria database"}, "ground_state": {"method": "r²SCAN", "program": "our DFT code", "energy_above_hull_meV_per_atom": 121, "magnetic_order": "none"}, "run_times": {"this_property": ["Our DFT code, r²SCAN single point with Bader charges (6 atoms, 648 k-points): 24 s on 4 vCPUs (AMD EPYC)."]}}